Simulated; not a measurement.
{"formula": "Cs2Pu3S6", "space_group": "C2/m", "property": "band gap", "method": {"name": "HSE06, without phonons or spin–orbit coupling", "program": "The DFT code, with its own PAW data", "known_error": "We have no test on such magnets, and in our tests on four magnetic dioxides of actinides HSE06 missed the measured gap by 0.3 eV on average."}, "notes": ["HSE06 with spin–orbit coupling isn't set up here for magnets.", "Spin–orbit coupling, which is left out, splits a partly filled f shell, and may change this gap markedly.", "The remaining notes are on the crystal's structure and ground state.", "A partly filled 5f shell has several states in r²SCAN, and a calculation can end in one that is up to 0.1 eV per atom above the lowest, with another gap and another ranking of the magnetic orders.", "r²SCAN puts the filled 5f levels of plutonium too high and the empty ones too low, so the real gap may be much wider than r²SCAN's.", "r²SCAN+rVV10 can choose the wrong magnetic order, or give one to a crystal that really has none."], "caution": "The crystal's structure or ground state is in some doubt; see the notes after the results.", "structure": {"cell": {"a": 7.104, "b": 12.248, "c": 8.432, "beta": 106.07}, "sites": [["Cs", "4g", 0, 0.1661, 0], ["Pu", "2c", 0, 0, 0.5], ["Pu", "4h", 0, 0.3341, 0.5], ["S", "4i", 0.2757, 0, 0.3236], ["S", "8j", 0.2263, 0.1694, 0.6771]], "relaxed_in": "r²SCAN+rVV10", "starting_structure": "a calculated one from the Alexandria database"}, "values": {"band_gap_eV": 0.88, "gap_type": null, "least_direct_gap_eV": null, "band_gap_with_spin_orbit_eV": null}, "ground_state": {"method": "r²SCAN+rVV10", "program": "dft", "energy_above_hull_meV_per_atom": 0, "band_gap_eV": 0.07, "band_gap_with_spin_orbit_eV": 0.0, "magnetic_order": "ferromagnetic", "kind_of_order_is_decided_in_this_method": false}, "notes_on_the_results": {"notes": ["By itself the majority spin has a gap of 0.88 eV, and the minority spin one of 4.10.", "The band edges were sought over the whole zone, but the least direct gap wasn't.", "HSE06's state is the lowest that the DFT code found in a search among other orbitals, spin states and valences, in the ground state's cell and magnetic order.", "It lies 10 meV per atom below the state that HSE06 reaches without a search, which over the whole zone has no gap, or one under 0.05 eV.", "Atoms of Pu whose moments are alike in size in r²SCAN+rVV10, at about 4.43 μB, have from 4.37 to 4.79 μB in it.", "Its electrons have less symmetry than the structure, which wasn't relaxed in that state.", "A distortion would probably widen the gap.", "The search can miss a lower state, and doesn't try orders of the charges or orbitals that need a larger cell.", "The gap is from a k-mesh of 27 points, and changes by under 1% on one of 64.", "The remaining notes are on the crystal's structure and ground state.", "The ground state's moments on plutonium are the spins alone, without the orbital moments that spin–orbit coupling brings. The real moments on plutonium, and their order, may be quite different, or they may vanish.", "The magnetic order is undecided, since the lowest states are too close to rank with confidence."]}, "run_times": {"this_property": ["HSE06 single point (11 atoms, 3×3×3 k-mesh, spin-polarised): 1.7 min on 16 vCPUs (Intel Xeon).", "HSE06 search for a lower state of the electrons (11 atoms, 3×3×3 k-mesh, spin-polarised): 20 min on 16 vCPUs (Intel Xeon).", "HSE06 single point with a search for the band edges (11 atoms, 3×3×3 k-mesh, spin-polarised): 44 s on 16 vCPUs (Intel Xeon).", "HSE06 single point with a search for the band edges, on a denser k-mesh (11 atoms, 4×4×4 k-mesh, spin-polarised): 94 s on 16 vCPUs (Intel Xeon).", "HSE06 single point, repeated for the band edges of the state without a search (11 atoms, 3×3×3 k-mesh, spin-polarised): 62 s on 16 vCPUs (Intel Xeon).", "HSE06 single point for the band edges of the state without a search (11 atoms, 3×3×3 k-mesh, spin-polarised): 32 s on 16 vCPUs (Intel Xeon).", "Together these used 6.7 vCPU-hours."]}}